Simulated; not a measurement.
{"formula": "ZnGaON", "space_group": "Pca2_1", "property": "electronic permittivity and Born charges", "method": {"name": "HSE06 perturbation theory, with the ions held, on the structure from r²SCAN", "program": "dft", "known_error": "In our tests of HSE06 on 19 crystals without moments, the electronic permittivity was typically 2% from the measured one, and at worst 35% too low."}, "notes": ["Those differ slightly, which adds to the error of any difference between the runs, and can by itself fail a check.", "The indices and the reflectance, at normal incidence, hold well below the gap and above the vibrations, and the polarisability is by Clausius and Mossotti's relation. A single permittivity is a mean over directions, and the single index and the reflectance follow from the mean electronic permittivity. The principal indices are listed lowest first, and the birefringence is their spread.", "Tensors have x along a and y in the plane of a and b, and a Born tensor is that of the atom at its site's listed position, with a row for each direction of the field.", "The structure's stability wasn't tested in HSE06.", "The remaining notes are on the crystal's structure and ground state.", "The gap of an oxide of Zn, Cd, In or tetravalent Sn in r²SCAN is often half the real one."], "caution": "Some of these results are doubtful; see the notes after them.", "values": {"electronic_permittivity": 4.44, "refractive_index": 2.11, "principal_refractive_indices": [2.077, 2.108, 2.134], "birefringence": 0.057, "reflectance_below_the_gap": 0.127, "electronic_polarisability_Å3_per_formula_unit": 5.91, "electronic_permittivity_tensor": [[4.45, 0, 0], [0, 4.31, 0], [0, 0, 4.55]], "born_charges_e": [{"site": "Zn", "mean": 2.11, "tensor": [[2.03, -0.03, -0.02], [0.06, 2.23, 0.04], [0, -0.01, 2.07]]}, {"site": "Ga", "mean": 2.64, "tensor": [[2.7, 0.09, 0], [-0.03, 2.4, -0.01], [0, 0.03, 2.83]]}, {"site": "O", "mean": -2.32, "tensor": [[-2.2, 0.14, 0.04], [0.1, -2.57, -0.05], [0.05, -0.05, -2.19]]}, {"site": "N", "mean": -2.43, "tensor": [[-2.53, -0.17, -0.03], [-0.1, -2.06, 0.06], [-0.04, 0.05, -2.7]]}]}, "structure": {"cell": {"a": 5.561, "b": 6.41, "c": 5.206}, "sites": [["Zn", "4a", 0.0792, 0.1336, 0], ["Ga", "4a", 0.0876, 0.6168, 0.0008], ["O", "4a", 0.0735, 0.1325, 0.3904], ["N", "4a", 0.0905, 0.6184, 0.3694]], "relaxed_in": "r²SCAN", "starting_structure": "a calculated one from the Open Quantum Materials Database"}, "ground_state": {"method": "r²SCAN", "program": "dft", "energy_above_hull_meV_per_atom": 10, "magnetic_order": "none"}, "notes_on_the_results": {"notes": ["The field's k-mesh was a little too coarse. So HSE06's response is corrected by two thirds of the change that r²SCAN shows from that mesh to a converged one, since HSE06's electronic permittivity changed by about that share in our tests. Uncorrected, the mean electronic permittivity is 4.38.", "The remaining notes are on the crystal's structure and ground state.", "The crystal lies 10 meV per atom above another structure of this formula, one from our own calculations in space group P3m1."]}, "run_times": {"this_property": ["HSE06 single point (16 atoms, 36 k-points): 19 s on 16 vCPUs (AMD EPYC).", "HSE06 DFPT permittivity and Born charges with their ground state (16 atoms, 36 k-points): 11 min on 16 vCPUs (AMD EPYC).", "r²SCAN DFPT permittivity and Born charges with their ground state (16 atoms, 36 k-points): 49 s on 16 vCPUs (AMD EPYC).", "r²SCAN DFPT permittivity and Born charges with their ground state (16 atoms, 96 k-points, further k-points of its own for the field's response): 44 s on 16 vCPUs (AMD EPYC).", "Together these used 3.3 vCPU-hours."]}}